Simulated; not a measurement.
{"formula": "Cs2Al2GeSi", "space_group": "P4mm", "property": "orbital make-up of the electronic states", "method": {"name": "r²SCAN, with Löwdin's projections of the states", "program": "our DFT code", "known_error": "In our tests on 61 crystals, our DFT code and VASP agreed within 0.05 eV on a centre and 1 point on a share nine times in ten, but another choice of orbitals often changes a share by 10 to 60% of itself, and typically moves a centre by 0.1 eV, or by 0.3 for an early metal's d and 0.7 for a metal's p."}, "notes": ["Our DFT code projects the states on free atoms' orbitals, made orthogonal by Löwdin's method, and our own script averages over energy, so counts and shares are approximate.", "A shell's centre is the mean energy of the middle 80% of its filled states, over all its element's atoms, and its marks are the means around their 10% and 90% points. Its count includes its share of the bonds, so a formally empty shell has one too.", "Energies are from the Fermi level, and states are counted down to −17 eV. A shell may have gaps between its marks, so its centre is a mean and needn't be a level. Weight in a distant band can pull a mark far out, and the centre too.", "Densities of states are of both spins, and are converged to about 5%, except beside narrow peaks and in dips. Those at the Fermi level are averaged over about 0.1 eV, so beside a steep edge they take in its tail.", "The empty d shell of Cs isn't projected on, though those of Ca, Sr and Ba are. So the other atoms' figures take in part of that weight, and can read up to about a fifth higher than they would beside one of those three.", "The rest of the states lies in shells that aren't named, such as most elements' outer s, or in no orbital, as between the atoms. Most metals' empty p shells aren't projected on, so their neighbours' counts and shares take in part of that weight.", "These states are calculated without spin–orbit coupling, which would split Cs 5p."], "structure": {"cell": {"a": 4.336, "c": 9.414}, "sites": [["Cs", "1a", 0, 0, 0], ["Cs", "1b", 0.5, 0.5, 0.3113], ["Al", "2c", 0.5, 0, 0.6572], ["Ge", "1a", 0, 0, 0.4986], ["Si", "1b", 0.5, 0.5, 0.8092]], "relaxed_in": "r²SCAN", "starting_structure": "a calculated one from the Open Quantum Materials Database"}, "values": {"filled_shells": {"Cs 5p": {"electrons_per_atom": 5.9, "centre_eV": -10.27, "lower_mark_eV": -10.8, "upper_mark_eV": -9.5}, "Al 3p": {"electrons_per_atom": 1.9, "centre_eV": -4.27, "lower_mark_eV": -9.4, "upper_mark_eV": -1.2}, "Ge 4s": {"electrons_per_atom": 1.4, "centre_eV": -7.71, "lower_mark_eV": -10.5, "upper_mark_eV": -3.2}, "Ge 4p": {"electrons_per_atom": 3.4, "centre_eV": -2.08, "lower_mark_eV": -5.7, "upper_mark_eV": -0.5}, "Si 3p": {"electrons_per_atom": 3.4, "centre_eV": -2.12, "lower_mark_eV": -5.7, "upper_mark_eV": -0.5}}, "states_at_the_fermi_level_per_eV_per_atom": 0.17, "mean_states_per_eV_per_atom_in_ranges_from_the_fermi_level": {"−1.5 to 0 eV": 0.49, "−0.3 to 0 eV": 0.2, "0 to 0.3 eV": 0.098, "0 to 1.5 eV": 0.18}, "shares_at_the_fermi_level_percent": {"Ge 4p": 36, "Si 3p": 33, "Al 3p": 10, "the rest": 20}, "states_at_the_fermi_level_per_eV_per_atom_of_its_element": {"Al 3p": 0.052, "Ge 4s": 0.004, "Ge 4p": 0.36, "Si 3p": 0.33}}, "ground_state": {"method": "r²SCAN", "program": "our DFT code", "energy_above_hull_meV_per_atom": 0, "magnetic_order": "none"}, "notes_on_the_results": {"notes": ["Within 1.5 eV of the Fermi level the density of states, per eV and atom and averaged over about 0.1 eV, is highest (0.67) at −1.35 eV. It stays above half of that from −2.18 to −0.28 eV, which reaches beyond those 1.5 eV. Within 1.5 eV of the Fermi level it is lowest (0.062) at +0.35 eV."]}, "run_times": {"this_property": ["Our DFT code, r²SCAN single point with density of states (6 atoms, 256 k-points, 1,575-point k-mesh for the density of states): 21 s on 4 vCPUs (AMD EPYC)."]}}